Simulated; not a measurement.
{"title": "A matched pair for the selective deposition of Mo: MoO₂Cl₂, with phenol as the inhibitor, on Mo(110) and on SiO₂", "precursor": "MoO₂Cl₂ [dichlorodioxomolybdenum]", "inhibitor": "phenol", "series": ["Selective deposition: MoO₂Cl₂ [dichlorodioxomolybdenum], after each inhibitor, on two surfaces. The first is bare Mo(110), and the second is amorphous SiO₂ with 4.1 OH per nm²"], "method": "Plane-wave PAW DFT, on periodic slabs. Learned potentials quenched any glass and proposed the poses and paths, and r²SCAN+rVV10 refined the lowest, so it gives the structures, bond lengths and charges. The other functionals' energies are single points on those structures, with hybrids only where the slab has a gap. A lower pose or path may exist, and only a few sorts of first reaction were searched. On a layer those were up to three sorts at what is left of the surface, and one attack on the inhibitor.", "known_errors": "Such calculations failed our test of whether they predict a measured selectivity. A kinetic rule, which we fixed beforehand, turned their energies into a call of growth on one surface, on the other, or with no selectivity. It was right for 22 of 50 published cases (44%), where always saying “no selectivity” is right for 25. Of the 25 selective cases it got 6 and had 3 backwards, and it called 9 of the other 25 selective. Where all the functionals agreed it was right for 19 of 38. On 24 further cases it got 11, as does that same guess. This tests the slabs, the energies and that rule together, and says nothing of any one energy's accuracy. The simpler comparisons of rates that are given here weren't tested themselves, and neither they nor the methods' agreement should be read as a forecast of whether or where a film grows. Each surface is one small, ideal patch, which is taken to stay as it is. A rate is that of the most reactive site that was found, however scarce, so a face with few such sites can seem as reactive as one with many. Steps, grain boundaries, dirt, later reactions, the precursor's decomposition in the gas and the growth of nuclei are left out, so a ratio of first steps' rates isn't a film's selectivity. This method's transition states missed our check against measurements: r²SCAN+rVV10 put 18 of 19, mostly of small molecules on silicon and metals, lower against the gas than experiments do, and was off by 0.38 eV on average (76% of their mean size, or 3.7 decades in a rate at 250 °C), and rev-vdW-DF2 by 0.30 eV (59%). A second check judged r²SCAN+rVV10's mean errors by pass marks that we fixed beforehand. Its measurements are mostly of small molecules, and its desorptions mostly of weakly bound ones, near 200 K. The 55 free-energy barriers to desorption from metals were 22% off, mostly too high, which passes, but is no better than guessing one value for all (rev-vdW-DF2 was 30% off, mostly too low, and misses). Without Au and Ag r²SCAN+rVV10's error is 32%, which would miss. The 31 on bare oxides and graphite were 18% off, which passes (rev-vdW-DF2 was 29% off, and misses). The 20 prefactors of desorption were 1.5 decades off, mostly too high, which only just passes, but is no better than guessing one value for all. The 16 free-energy barriers to a first reaction on metals were 26% off, mostly too low, which misses (rev-vdW-DF2 was 26% off, mostly too low, and misses). The 14 free-energy barriers to a layer's decomposition on metals were 51% off, mostly too high, which misses, and is no better than guessing one value for all (rev-vdW-DF2 was 50% off, and misses). The worst was four times too high, in a perfect layer that left its fragments no free site, and 3 more layers gave no value. The 10 chances that a precursor reacts at a collision were 4.2 decades off, too high in 8, which misses, and is no better than guessing one value for all (rev-vdW-DF2 was 4.0 decades off, too high in 8, and misses). About half of those references are our estimates from the dose that saturates a face, whereas the calculation is for its best site. The 12 chances that H₂ or CH₄ reacts at a collision with a metal were 1.6 decades off, too high in 12, which passes (rev-vdW-DF2 was 1.0 decades off, too high in 10, and passes). The 43 full layers' densities were 27% off, which misses. On metals the outcome was right for 42 of 43 molecules that react on heating, and 18 of 27 that leave whole, which misses. Another 5 of its slowest cases hadn't ended. No rate was checked for a precursor of Mo, Ru or Hf, on a native oxide, or for any precursor on a layer. The SiO₂ slab isn't in its lowest form. The values here count from the slab as it was prepared, unless they say otherwise.", "definitions": "Energies are electronic ones, in eV, with no zero-point term. A binding energy, a top and a reaction energy count from the surface and the molecule apart, and are negative where they lie lower. A reaction's top is its highest saddle, or what stands in for one, and its products may lie higher still. Its barrier is that top above the whole molecule's bound state, as it's given. No barrier was searched between that state and the gas or a path's start, so the desorption barrier is taken as the binding's size. A reaction's values are those of the site where its path was followed, and its product may lie lower at another. A table of the fastest reaction's rates takes each method's own fastest at each temperature. But on a layer each reaction's way in from the gas was followed too, and gives the top where it's the harder step. A star marks what is bound to the surface, and ·H a molecule or ligand that has taken up a hydrogen.", "rates": {"about": "Rates are by transition-state theory, from each named method's energies on r²SCAN+rVV10's structures, with a value for each temperature. The spread is the range of the methods' logarithms. rev-vdW-DF2 and optB88-vdW are close kin, so their agreement shows little. Gases are ideal, with their translation, rigid rotation, symmetry number and spin. Calculated vibrations are r²SCAN+rVV10's harmonic ones, of the whole molecule and of the surface's light atoms that it engages. A small imaginary one counts as real, and any under 50 cm⁻¹ is raised to that. Vibrations from the clean face are r²SCAN+rVV10's harmonic ones for the same sort of state without the inhibitor, so they leave out any entropy that crowding takes. Estimated vibrations come from a rule of ours, which turns a gas's rigid motions into soft vibrations and is fitted to calculated ones, so their prefactors are only typical ones. On 919 calculated states, most of them outside that fit, it misses the free energy's thermal part by 12% on average (about 13-fold in a rate at 280 °C), and by far more with bulky ligands, so it's shifted to match a like calculated state where there is one. Every site is taken to cover 0.2 nm², to match the calculated one, to ignore its neighbours and to trap each molecule that strikes it while it's empty. Desorption follows from that by detailed balance. “At once” marks a constant over kT/h, about 10¹³ s⁻¹, where this theory fails and no spread is given. A reaction's rate is how fast an unreacted site is converted for good, if that were its only reaction. A product can fall back until its by-product leaves, or until a further step uses it up, which is assumed to take a second. Only the time that a site spends unreacted is counted, so a rate can exceed that step's. A reaction with no barrier, whose product lies below the bound molecule, is taken straight from the gas, with no wait as that molecule, so its rate is an upper limit. An H atom that splits off an arriving molecule on a metal is assumed not to return. The rate includes the wait for a molecule, so it can't exceed the collisions, and methods that all reach that limit may still differ on the barrier. Tunnelling, other conformers and a weakly bound molecule's free gliding are left out, so the spread isn't the whole error. These are single steps on an ideal face, and not rates of growth.", "celsius": [250, 400, 550], "pressures_Pa": {"precursor": 10, "inhibitor": 100}}, "surfaces": {"Mo(110)": {"is": "bare Mo(110)", "work_function_eV": {"r²SCAN+rVV10": 4.74}}, "SiO₂": {"is": "amorphous SiO₂ with 4.1 OH per nm²", "note": "This is one patch of 1.5 nm² of one glass, whose sites differ from each other and from other patches'. It has strained small rings, and hollows about 5 Å deep.", "its_form_here": "These are the values of another form of the surface, 0.02 eV below the prepared one in r²SCAN+rVV10, to which it relaxed once a molecule was taken off.", "slab's_band_edges_from_the_vacuum_eV": {"r²SCAN+rVV10": {"highest_filled": -7.93, "lowest_empty": -1.73}, "HSE06-D3(BJ)": {"highest_filled": -8.87, "lowest_empty": -1.55}}}}, "precursor_on_the_clean_surfaces": {"Mo(110)": {"cell": "1.12 nm², 64 atoms before the gas, 3×3 k-points and 540 eV", "doubts": ["Some of these results are doubtful; see the notes after them."], "whole_molecule": {"held_by": "4 bonds between its Mo and the face's Mo, 4 bonds between its O and the face's Mo and 5 bonds between its Cl and the face's Mo", "shortest_distances_Å": {"its Mo to the face's Mo": 2.39, "its O to the face's Mo": 1.91, "its Cl to the face's Mo": 2.51}, "its_most_stretched_bond": "Mo–Cl, by 27%", "bader_charge_of_the_bound_molecule_e": -2.42, "binding_energy_eV": {"r²SCAN+rVV10": -5.06, "rev-vdW-DF2": -4.54, "optB88-vdW": -4.52, "spread": "0.54 eV (11%)"}, "vibrations": "calculated", "desorption": {"log10_prefactor_per_second_at_400_C": 17.6, "log10_rate_constant_per_second": {"r²SCAN+rVV10": [-30.1, -19.5, -12.7], "rev-vdW-DF2": [-25.1, -15.5, -9.5], "optB88-vdW": [-24.9, -15.4, -9.4], "spread": [5.2, 4.1, 3.3]}}}, "fastest_reaction_by_r²SCAN+rVV10_at_400_C": {"equation": "MoO₂Cl₂ → MoO₂Cl* + Cl*", "doubts": ["Some of these results are doubtful; see the notes after them."], "sort": "scission of its Mo–Cl bond", "bader_charge_of_the_gas's_atoms_at_its_end_e": -2.71, "reaction_energy_eV": {"r²SCAN+rVV10": -5.98, "rev-vdW-DF2": -5.35, "optB88-vdW": -5.3, "spread": "0.68 eV (11%)"}, "vibrations": "calculated", "notes_on_the_results": {"doubts": ["No barrier was found on the path to its product, so its rate is an upper limit.", "Its reaction energy is that of a lower form of the product, to which no way was calculated."]}}, "other_reactions": [{"equation": "MoO₂Cl₂ → MoOCl* + O* + Cl*, in which further bonds part too", "doubts": ["Some of these results are doubtful; see the notes after them."], "r²SCAN+rVV10": {"reaction_energy_eV": -6.15}, "notes_on_the_results": {"doubts": ["Another proposed path, which might be lower, came to nothing in DFT.", "One of its bonds parts where no saddle was located, so its saddle is that of another stage.", "Bonds other than its own changed too, and the energies include that."]}}], "notes_on_the_results": {"doubts": ["The bound molecule has a bond far longer than in the gas (Mo–Cl, by 27%), so it's only loosely called whole.", "The single point of the bound molecule has a force of 0.18 eV/Å, where the run that made its structure had 0.02. That run had no spin, and the single point has moments."]}}, "SiO₂": "It isn't given here."}, "inhibitor_on_the_clean_surfaces": {"Mo(110)": {"cell": "1.12 nm², 64 atoms before the gas, 3×3 k-points and 540 eV", "whole_molecule": {"held_by": "10 bonds between its C and the face's Mo and 1 bond between its O and the face's Mo", "shortest_distances_Å": {"its C to the face's Mo": 2.2, "its O to the face's Mo": 2.39}, "its_most_stretched_bond": "C–C, by 5%", "bader_charge_of_the_bound_molecule_e": -1.02, "binding_energy_eV": {"r²SCAN+rVV10": -3.0, "rev-vdW-DF2": -2.68, "optB88-vdW": -2.48, "spread": "0.52 eV (17%)"}, "vibrations": "calculated", "desorption": {"log10_prefactor_per_second_at_400_C": 18.3, "log10_rate_constant_per_second": {"r²SCAN+rVV10": [-10.5, -4.0, 0.0], "rev-vdW-DF2": [-7.4, -1.7, 1.9], "optB88-vdW": [-5.5, -0.2, 3.2], "spread": [5.0, 3.8, 3.2]}}}, "fastest_reaction_by_r²SCAN+rVV10_at_400_C": {"equation": "phenol → OPh* + H*, by O–H scission", "doubts": ["Some of these results are doubtful; see the notes after them."], "sort": "scission of its O–H bond", "lengths_at_its_top_Å": {"O–H, parting": 1.24}, "bader_charge_of_the_gas's_atoms_at_its_end_e": -1.77, "vibrations": "calculated", "log10_prefactor_per_second_at_400_C": 12.9, "notes_on_the_results": {"doubts": ["Its reaction energy is that of a lower form of the product, to which no way was calculated."]}}, "other_reactions": [{"equation": "phenol → C₆H₅O* + H*, by C–H scission"}]}, "SiO₂": {"whole_molecule": {"held_by": "1 hydrogen bond between its H and the face's O and 1 hydrogen bond between its O and the face's H", "shortest_distances_Å": {"its H to the face's O": 1.74, "its O to the face's H": 1.79}, "bader_charge_of_the_bound_molecule_e": 0.03, "binding_energy_eV": {"r²SCAN+rVV10": -1.14, "rev-vdW-DF2": -1.07, "optB88-vdW": -1.32, "HSE06-D3(BJ)": -1.23, "ωB97M-V": -1.16, "spread": "0.25 eV (22%)"}, "vibrations": "calculated", "desorption": {"log10_prefactor_per_second_at_400_C": 17.9, "log10_rate_constant_per_second": {"r²SCAN+rVV10": [8.2, 10.4, 11.7], "rev-vdW-DF2": [8.8, 10.9, 12.2], "optB88-vdW": [6.5, 9.0, 10.6], "HSE06-D3(BJ)": [7.2, 9.7, 11.1], "ωB97M-V": [8.0, 10.2, 11.6], "spread": [2.3, 1.9, 1.6]}}}, "fastest_reaction_by_r²SCAN+rVV10_at_400_C": {"equation": "OH* + phenol → OPh* + H₂O", "sort": "condensation of its O–H with the face's O–H group", "lengths_at_its_top_Å": {"O–H, parting": 1.28, "Si–O, parting": 1.74, "H–O, forming": 1.14, "Si–O, forming": 1.93}, "desorption_barrier_of_the_by_product_eV": {"r²SCAN+rVV10": 0.59, "rev-vdW-DF2": 0.53, "optB88-vdW": 0.58, "HSE06-D3(BJ)": 0.55, "ωB97M-V": 0.56, "spread": "0.06 eV (10%)"}, "vibrations": "calculated", "log10_prefactor_per_second_at_400_C": 13.3}, "other_reactions": [{"equation": "phenol → OPh* + H*, by O–H scission, opening one of the face's Si–O bonds", "notes_on_the_results": {"doubts": ["At 400 °C its product mostly falls back.", "A path with a saddle 0.32 eV lower was passed over, for its poorer product or its other stages."]}}]}}, "inhibitor_layers": {"Mo(110)": {"form": "a layer of C₆H₅O from phenol, held by O–Mo and C–Mo bonds (phenol → C₆H₅O* + ½ H₂)", "doubts": ["Some of these results are doubtful; see the notes after them."], "molecules_in_the_cell": 4, "molecules_per_nm2": 2.6, "height_Å": 2.8, "bonds_to_the_face": {"O–Mo": {"for_each_molecule": 1.5, "mean_Å": 2.19}, "C–Mo": {"for_each_molecule": 9.0, "mean_Å": 2.46}}, "share_of_the_face_hidden_from_above": 0.92, "widest_opening_from_above_Å": 1.2, "widest_opening_with_one_missing_Å": 5.4, "energy_of_adding_the_first_eV": {"r²SCAN+rVV10": -3.28, "rev-vdW-DF2": -3.04, "optB88-vdW": -2.85, "spread": "0.43 eV (13%)"}, "notes_on_the_results": {"doubts": ["The program warned of the cell with 5 molecules (density in vacuum)."]}}, "SiO₂": {"form": "a layer of C₆H₅O from phenol, held by O–Si bonds, in place of some of the face's OH (phenol + OH* → C₆H₅O* + H₂O)", "molecules_in_the_cell": 6, "molecules_per_nm2": 4.1, "height_Å": 3.8, "bonds_to_the_face": {"O–Si": {"for_each_molecule": 1.0, "mean_Å": 1.62}}, "share_of_the_face_hidden_from_above": 0.88, "widest_opening_from_above_Å": 2.5, "widest_opening_with_one_missing_Å": 3.1, "energy_of_adding_the_first_eV": {"r²SCAN+rVV10": -0.29, "rev-vdW-DF2": -0.28, "optB88-vdW": -0.41, "HSE06-D3(BJ)": -0.39, "ωB97M-V": -0.36, "spread": "0.13 eV (45%)"}, "notes_on_the_results": {"doubts": ["By r²SCAN+rVV10 this form wouldn't be taken up in 100 s at 100 Pa and then stay for a second, between 100 and 300 °C, so the layer may not form."]}}}, "precursor_on_a_full_layer": {"Mo(110)": {"whole_molecule": {"held_by": "bonding of its Mo to an inhibitor's C and bonding of its O to the face's Mo", "shortest_distances_Å": {"its O to the face's Mo": 2.09, "its Mo to an inhibitor's C": 2.16}, "height_of_its_Mo_above_the_undisturbed_layer's_highest_heavy_atom_Å": 1.3, "bader_charge_of_the_bound_molecule_e": -0.96, "binding_energy_eV": {"r²SCAN+rVV10": -1.08, "rev-vdW-DF2": -0.62, "optB88-vdW": -0.68, "spread": "0.46 eV (43%)"}, "vibrations": "estimated", "desorption": {"log10_prefactor_per_second_at_400_C": 18.2, "log10_rate_constant_per_second": {"r²SCAN+rVV10": [8.8, 10.9, 12.2], "rev-vdW-DF2": ["at once", "at once", "at once"], "optB88-vdW": [12.7, "at once", "at once"]}}}}, "SiO₂": {"note": "These take the layer as given, though r²SCAN+rVV10 doesn't show it to stay at 250 or 400 °C.", "not_searched": ["The layer leaves no site for exchange of its Cl with the face's O–H."], "whole_molecule": {"held_by": "no bond or hydrogen bond, going by distances", "shortest_distances_Å": {"its Mo to an inhibitor's H": 3.19}, "height_of_its_Mo_above_the_undisturbed_layer's_highest_heavy_atom_Å": -0.5, "bader_charge_of_the_bound_molecule_e": -0.02, "binding_energy_eV": {"r²SCAN+rVV10": -0.49, "rev-vdW-DF2": -0.39, "optB88-vdW": -0.61, "HSE06-D3(BJ)": -0.62, "spread": "0.23 eV (47%)"}, "vibrations": "estimated", "desorption": {"log10_rate_constant_per_second": {"r²SCAN+rVV10": ["at once", "at once", "at once"], "rev-vdW-DF2": ["at once", "at once", "at once"], "optB88-vdW": [11.9, 12.9, "at once"], "HSE06-D3(BJ)": [11.9, 12.9, "at once"]}}}, "fastest_reaction_by_r²SCAN+rVV10_at_400_C": {"equation": "[C₆H₅O]* + MoO₂Cl₂ → Cl* + [C₆H₅O]MoO₂Cl, where the inhibitor's group is in square brackets", "doubts": ["Some of these results are doubtful; see the notes after them."], "sort": "an attack at the O that anchors the inhibitor, with a ligand going to the face's Si", "lengths_at_its_top_Å": {"Mo–Cl, parting": 2.68, "O–Si, parting": 2.14, "Mo–O, forming": 2.03, "Cl–Si, forming": 2.15}, "reaction_energy_with_the_by_product_in_the_gas_eV": {"r²SCAN+rVV10": 0.81, "rev-vdW-DF2": 0.73, "optB88-vdW": 0.9, "HSE06-D3(BJ)": 0.82, "spread": "0.17 eV (21%)"}, "vibrations": "estimated", "log10_prefactor_per_second_at_400_C": 12.4, "notes_on_the_results": {"doubts": ["Its product is a lower form that another search met, perhaps at another place, and no path to that form was searched."]}}}}, "precursor_on_a_layer_with_one_molecule_missing": {"Mo(110)": {"not_searched": ["No further reaction was searched, since in the learned potential the precursor reacts freely with the face itself.", "The products of scission of its Mo–Cl bond didn't keep their bonds as DFT relaxed them."], "whole_molecule": {"held_by": "bonding of its Mo to the face's Mo, bonding of its O to the face's Mo and bonding of its Cl to the face's Mo", "shortest_distances_Å": {"its O to the face's Mo": 1.96, "its Mo to the face's Mo": 2.57}, "height_of_its_Mo_above_the_undisturbed_layer's_highest_heavy_atom_Å": -0.2, "bader_charge_of_the_bound_molecule_e": -1.92, "binding_energy_eV": {"r²SCAN+rVV10": -5.13, "rev-vdW-DF2": -4.65, "optB88-vdW": -4.66, "spread": "0.48 eV (9%)"}, "vibrations": "estimated", "desorption": {"log10_prefactor_per_second_at_400_C": 18.2, "log10_rate_constant_per_second": {"r²SCAN+rVV10": [-30.2, -19.4, -12.6], "rev-vdW-DF2": [-25.6, -15.8, -9.7], "optB88-vdW": [-25.7, -15.9, -9.7], "spread": [4.6, 3.6, 2.9]}}}, "fastest_reaction_by_r²SCAN+rVV10_at_400_C": {"equation": "MoO₂Cl₂ → its products* (Mo–Cl parted)", "doubts": ["Some of these results are doubtful; see the notes after them."], "sort": "the reaction of a pose as DFT relaxed it", "reaction_energy_eV": {"r²SCAN+rVV10": -5.02, "rev-vdW-DF2": -4.4, "optB88-vdW": -4.4, "spread": "0.62 eV (12%)"}, "vibrations": "estimated", "notes_on_the_results": {"doubts": ["No barrier was found on the path to its product. By r²SCAN+rVV10 at 400 °C its product mostly falls back, so its rate rests on the assumed further step, and would be higher if that is quicker.", "That nothing hinders its way from the gas is the learned potential's finding alone."]}}}, "SiO₂": {"note": "These take the layer as given, though r²SCAN+rVV10 doesn't show it to stay at 250 or 400 °C.", "whole_molecule": {"held_by": "no bond or hydrogen bond, going by distances", "shortest_distances_Å": {"its O to the face's Si": 3.09}, "height_of_its_Mo_above_the_undisturbed_layer's_highest_heavy_atom_Å": -1.7, "bader_charge_of_the_bound_molecule_e": -0.05, "binding_energy_eV": {"r²SCAN+rVV10": -0.58, "rev-vdW-DF2": -0.43, "optB88-vdW": -0.66, "HSE06-D3(BJ)": -0.66, "ωB97M-V": -0.6, "spread": "0.23 eV (40%)"}, "vibrations": "estimated", "desorption": {"log10_rate_constant_per_second": {"r²SCAN+rVV10": [12.2, "at once", "at once"], "rev-vdW-DF2": ["at once", "at once", "at once"], "optB88-vdW": [11.5, 12.6, "at once"], "HSE06-D3(BJ)": [11.4, 12.5, "at once"], "ωB97M-V": [12.0, 13.0, "at once"]}}}, "fastest_reaction_by_r²SCAN+rVV10_at_400_C": {"equation": "O–H* + MoO₂Cl₂ → O–MoO₂Cl* + HCl", "sort": "exchange of its Cl with the face's O–H", "lengths_at_its_top_Å": {"O–H, parting": 1.48, "H–Cl, forming": 1.38, "Mo–O, forming": 2.06}, "reaction_energy_with_the_by_product_in_the_gas_eV": {"r²SCAN+rVV10": 0.34, "rev-vdW-DF2": 0.5, "optB88-vdW": 0.28, "HSE06-D3(BJ)": 0.3, "ωB97M-V": 0.18, "spread": "0.32 eV (94%)"}, "desorption_barrier_of_the_by_product_eV": "The products lie under 0.1 eV higher apart than where the path ended, which may be a strained state.", "vibrations": "calculated and estimated", "log10_prefactor_per_second_at_400_C": 11.7}, "other_reactions": [{"equation": "[C₆H₅O]* + MoO₂Cl₂ → Cl* + [C₆H₅O]MoO₂Cl, where the inhibitor's group is in square brackets", "r²SCAN+rVV10": {"reaction_energy_with_the_by_product_in_the_gas_eV": 0.76}}]}}, "comparison": {"about": "These are calculated steps on ideal slabs, and no forecast of whether or where a film grows, even where the methods agree. A rule that we built on such steps called 22 of 50 published cases of selective deposition rightly (44%), where always saying “no selectivity” gets 25. What follows comes from the same states as the rates above. The precursor's uptake is how often an empty site gains it for at least a second. Where the bound molecule stays that long, every collision is assumed to count, less any that a calculated saddle before that state turns back. Otherwise it's the collisions times the chance of its likeliest reaction that leaves its central atom there. It has a range where a product can fall back or carry that atom off, or where the whole molecule, if it ignored its neighbours, would fill most sites but leaves within a second, as the further step that uses that state up takes a second or no time. Where r²SCAN+rVV10 has a by-product leave within that second, its calculated exit is the further step, and gives no range. By our own criterion the inhibitor stays where a lone molecule takes the layer's form within 100 s at 100 Pa, and then can't return to the gas within a second. A form that loses an H to a metal, or an acidic one to a bare metallic nitride's N or a metal's adsorbed O (whose hop to the metal is assumed), stays instead unless it's over 0.2 eV uphill in free energy, with that H adsorbed or gone as H₂ at 0.1 Pa, and always where we lack the H's energy. The layer is then taken to be complete, unless heat removes one of its molecules, or takes one over the top of a scission on a metal (other than a β hydrogen's), within a second, which may only thin it, and the precursor then has no rate. Nor has it where a form that wouldn't last crosses such a top, or loses one of two fragments other than H, sooner than it returns to the gas. Otherwise, where no form stays the surface is taken to be clean, though a few molecules may still break there, and where only another form does, whose layer wasn't calculated, the precursor has no rate. A layer is full by our own cut-off on what a further molecule gains, and a missing molecule's site is as it was before the inhibitor came. Further bonds, cross-links and reactions of a molecule's leftover ligands are left out, and only a few sorts of loss were searched. A form that has given off a by-product is assumed not to return, though on a hydroxylated oxide it might, by taking a neighbouring OH's proton.", "the_inhibitor's_fate": {"Mo(110)": {"note": "These leave out its decomposition, which has no calculated rate.", "r²SCAN+rVV10": ["stays unless it decomposes", "stays unless it decomposes", "stays unless it decomposes"], "rev-vdW-DF2": ["stays unless it decomposes", "stays unless it decomposes", "stays unless it decomposes"], "optB88-vdW": ["stays unless it decomposes", "stays unless it decomposes", "stays unless it decomposes"]}, "SiO₂": {"note": "These leave out its decomposition, which has no calculated rate.", "r²SCAN+rVV10": ["reacts too slowly to stay", "reacts too slowly to stay", "stays"], "rev-vdW-DF2": ["reacts too slowly to stay", "reacts too slowly to stay", "stays"], "optB88-vdW": ["stays", "stays", "stays"], "HSE06-D3(BJ)": ["reacts too slowly to stay", "reacts too slowly to stay", "stays"], "ωB97M-V": ["reacts too slowly to stay", "reacts too slowly to stay", "reacts too slowly to stay"]}}, "at_400_C": {"the inhibitor": "By r²SCAN+rVV10, on Mo(110) the inhibitor stays unless it decomposes, and on SiO₂ it reacts too slowly to stay. On Mo(110) no rate is given for the layer's loss by heat or H₂. On SiO₂ the inhibitor would react in about 10^2.4 s, so a longer dose or a slightly lower barrier would leave some of it. By optB88-vdW, on SiO₂ it stays. The film's own surface is like Mo(110), so in this model further doses of the inhibitor would fare on the film as they do there."}}}